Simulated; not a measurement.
{"material": "CuPd(110) on LiNbO₃(11−20) (lithium niobate structure)", "family": "metal films on oxides and halides", "design": {"metal": "CuPd(110)", "substrate": "LiNbO3(11-20)"}, "interface": "CuPd(110) on LiNbO₃(11−20) (lithium niobate structure)", "metal_structure": "caesium chloride", "model": "A clean film on a clean face, at 0 K. It is strained to a common cell with at least six of its atoms to a layer, and never to a smaller one or a multiple of that, even where the two lattices match, so it usually meets the face at many different sites. The work of adhesion is the work to part them, or twice the metal's surface energy if that is less. The contact angle follows from it by the Young–Dupré equation.", "method": "r²SCAN+rVV10 with PAW at 450 eV, in the DFT code. The learned potential PET-MAD searched for the face's reconstruction and the film's placing, and DFT relaxed the lowest that it found, with the ceramic's lower half held and the film's outer layers rigid. There is no dipole correction. Each material's crystal and surface energy, and an insulator's band edges, were calculated once beforehand, and aren't among this design's timed runs.", "check_against_measurements": {"summary": "The work of adhesion was compared with published wetting, mostly read at second hand (Harding 1970, Ogino 1973, Li 1992, Gladkikh 2015, and others). Nearly all is of liquid drops, whose works were divided by 0.78, the median ratio of the liquids' measured tensions to the calculated surface energies. On 46 pairs, changes were 0.73 J/m² off, against 0.84 for predicting none, but changes of substrate alone were no better than predicting none, and Fe, Co and Ni on silica came out about 1 J/m² too low. So the least change is supported only for a change of metal. A single contact angle, fitted to all pairs, does better, at 0.60. Pairs that reacted in the laboratory were left out, though some are allowed here, such as Ti on MgO. The angle was not scored, and the height and the barrier are unchecked. Three pairs that were found later, on Y₂O₃ and BaTiO₃, were missed by 0.4 to 0.6 J/m², and leave those figures nearly as they are. Only 16 of the listed crystals were compared, so the rest are unchecked, as are films of Sb, Bi and compounds.", "properties": {"work of adhesion": {"bar": "missed, with an error in a change of 0.73 J/m² where at most 0.45 was allowed, and 73% of signs right where 80% were needed", "least_change_taken_as_resolved": "0.8 J/m²"}}, "failed": {"a work of adhesion's change between two substrates": "an error in a change of 0.68 J/m², against a bar of 0.45 and 0.60 for predicting no change"}}, "warnings": ["There is no Hubbard U, and no spin unless the metal is a magnet, so electrons that pass to the oxide's cations are poorly described.", "The film is perfectly ordered, and none of its elements is let gather at a face. Its contact angle is only formal."], "work_of_adhesion_J_per_m2": 0.99, "work_to_part_J_per_m2": 0.99, "work_to_part_before_sides_relax_J_per_m2": 1.27, "work_to_part_by_PET_MAD_J_per_m2": 0.63, "given_back_as_sides_relax_J_per_m2": {"film": 0.05, "ceramic": 0.23}, "contact_angle_degrees": 120, "metal_surface_energy_J_per_m2": 1.95, "ceramic_surface_energy_mean_of_both_faces_J_per_m2": 1.41, "first_layer_above_highest_ceramic_atom_angstrom": 1.81, "first_layer_to_nearest_ceramic_atom": {"Cu–O": {"least_angstrom": 1.98, "mean_angstrom": 2.38, "film_atoms": 10, "film_atoms_near_the_least": 6, "near_means_within_angstrom": 0.35}, "Cu–Li": {"least_angstrom": 2.72, "mean_angstrom": 3.21, "film_atoms": 10, "film_atoms_near_the_least": 4, "near_means_within_angstrom": 0.35}, "Cu–Nb": {"least_angstrom": 2.97, "mean_angstrom": 3.35, "film_atoms": 10, "film_atoms_near_the_least": 7, "near_means_within_angstrom": 0.35}, "Pd–O": {"least_angstrom": 2.18, "mean_angstrom": 2.59, "film_atoms": 10, "film_atoms_near_the_least": 5, "near_means_within_angstrom": 0.35}, "Pd–Li": {"least_angstrom": 2.82, "mean_angstrom": 3.26, "film_atoms": 10, "film_atoms_near_the_least": 3, "near_means_within_angstrom": 0.35}, "Pd–Nb": {"least_angstrom": 2.87, "mean_angstrom": 3.4, "film_atoms": 10, "film_atoms_near_the_least": 4, "near_means_within_angstrom": 0.35}}, "in_the_top_angstrom_of_a_cell_of_the_bare_face": "3 O, 2 Li and 2 Nb", "area_angstrom2": 122.6, "film_principal_strains": [0.0411, -0.0531], "angle_as_laid_between_film_shortest_in_plane_bond_and_face_shortest_repeat_degrees": 8.7, "k_mesh": [4, 2, 1], "electron_barrier_with_HSE06_edges_eV": 1.07, "ceramic_HSE06_gap_on_its_mesh_eV": 5.07, "barrier_range_over_the_middle_atoms_eV": 0.7, "barrier_definition": "The bulk's HSE06 conduction edge, lined up on the electrostatic potential at the slab's middle atoms, less the slab's r²SCAN+rVV10 Fermi level. The range is the span of those atoms' line-ups. That span is between single sites of a thin, relaxed slab, and isn't the mean's error. In 173 test designs the innermost atoms alone moved the mean by at most about 0.25 eV.", "bulk_HSE06_and_r2SCAN_edges_seconds_on_16_CPUs": 8, "crystals": ["LiNbO₃ is indexed in R3c, with a = 5.114 Å, c = 13.845 Å, as DFT relaxed it. It started from the Crystallography Open Database's entry 2101175, which PET-MAD relaxed first.", "CuPd is indexed in Pm-3m, with a = 2.966 Å, as DFT relaxed it. It started from the Crystallography Open Database's entry 9008813, which PET-MAD relaxed first."], "structure_relaxed_by_PET_MAD": {"cell_angstrom": [[-7.495, 0.0, 0.0], [-1.545, -16.364, 0.0], [0.0, 0.0, 28.766]], "elements": ["O", "O", "O", "O", "O", "O", "O", "O", "O", "Li", "Li", "Li", "Li", "Li", "Li", "Nb", "Nb", "Nb", "Nb", "Nb", "Nb", "O", "O", "O", "O", "O", "O", "O", "O", "O", "O", "O", "O", "O", "O", "O", "O", "O", "O", "Li", "Li", "Li", "Li", "Li", "Li", "Nb", "Nb", "Nb", "Nb", "Nb", "Nb", "O", "O", "O", "O", "O", "O", "O", "O", "O", "O", "O", "O", "O", "O", "O", "O", "O", "O", "Li", "Li", "Li", "Li", "Li", "Li", "Nb", "Nb", "Nb", "Nb", "Nb", "Nb", "O", "O", "O", "O", "O", "O", "O", "O", "O", "O", "O", "O", "O", "O", "O", "O", "O", "O", "Li", "Li", "Li", "Li", "Li", "Li", "Nb", "Nb", "Nb", "Nb", "Nb", "Nb", "O", "O", "O", "O", "O", "O", "O", "O", "O", "Pd", "Pd", "Pd", "Pd", "Pd", "Pd", "Pd", "Pd", "Pd", "Pd", "Cu", "Cu", "Cu", "Cu", "Cu", "Cu", "Cu", "Cu", "Cu", "Cu", "Pd", "Pd", "Pd", "Pd", "Pd", "Pd", "Pd", "Pd", "Pd", "Pd", "Cu", "Cu", "Cu", "Cu", "Cu", "Cu", "Cu", "Cu", "Cu", "Cu", "Pd", "Pd", "Pd", "Pd", "Pd", "Pd", "Pd", "Pd", "Pd", "Pd", "Cu", "Cu", "Cu", "Cu", "Cu", "Cu", "Cu", "Cu", "Cu", "Cu", "Pd", "Pd", "Pd", "Pd", "Pd", "Pd", "Pd", "Pd", "Pd", "Pd", "Cu", "Cu", "Cu", "Cu", "Cu", "Cu", "Cu", "Cu", "Cu", "Cu"], "positions_angstrom": [[-5.663, -9.493, 5.5], [-5.148, -4.038, 5.5], [-6.178, -14.948, 5.5], [-2.151, -5.815, 5.59], [-1.636, -0.36, 5.59], [-2.666, -11.269, 5.59], [-7.847, -7.826, 5.725], [-7.332, -2.372, 5.725], [-8.362, -13.281, 5.725], [-8.387, -10.443, 6.167], [-7.872, -4.988, 6.167], [-8.902, -15.897, 6.167], [-4.532, -10.804, 6.216], [-4.017, -5.349, 6.216], [-5.048, -16.258, 6.216], [-2.118, -7.36, 6.498], [-1.603, -1.906, 6.498], [-2.633, -12.815, 6.498], [-6.047, -8.039, 6.416], [-5.532, -2.584, 6.416], [-6.562, -13.493, 6.416], [-4.104, -7.449, 6.51], [-3.589, -1.994, 6.51], [-4.62, -12.904, 6.51], [-6.34, -5.956, 7.259], [-5.825, -0.501, 7.259], [-6.856, -11.411, 7.259], [-1.911, -9.328, 7.388], [-1.396, -3.874, 7.388], [-2.426, -14.783, 7.388], [-1.617, -6.659, 8.132], [-1.102, -1.205, 8.132], [-2.132, -12.114, 8.132], [-6.449, -8.677, 8.112], [-5.934, -3.222, 8.112], [-6.964, -14.132, 8.112], [-4.396, -10.332, 8.302], [-3.88, -4.878, 8.302], [-4.911, -15.787, 8.302], [-4.627, -8.245, 9.195], [-4.112, -2.791, 9.195], [-5.142, -13.7, 9.195], [-8.176, -8.136, 9.07], [-7.661, -2.682, 9.07], [-8.691, -13.591, 9.07], [-6.409, -10.655, 8.887], [-5.894, -5.2, 8.887], [-6.924, -16.11, 8.887], [-2.608, -10.237, 8.903], [-2.092, -4.782, 8.903], [-3.123, -15.692, 8.903], [-8.118, -10.308, 9.646], [-7.602, -4.854, 9.646], [-8.633, -15.763, 9.646], [-2.762, -8.636, 9.888], [-2.247, -3.182, 9.888], [-3.277, -14.091, 9.888], [-5.348, -6.616, 9.973], [-4.833, -1.161, 9.973], [-5.863, -12.07, 9.973], [-5.618, -9.355, 10.585], [-5.126, -3.886, 10.589], [-6.144, -14.802, 10.591], [-2.503, -5.904, 10.671], [-2.027, -0.432, 10.667], [-3.044, -11.353, 10.667], [-7.857, -7.603, 10.946], [-7.344, -2.092, 10.948], [-8.378, -13.045, 10.938], [-8.46, -10.814, 11.465], [-7.924, -5.39, 11.423], [-8.885, -16.259, 11.453], [-4.876, -10.954, 11.411], [-4.311, -5.453, 11.459], [-3.865, -0.034, 11.408], [-2.34, -7.544, 11.582], [-1.835, -2.047, 11.584], [-2.862, -12.967, 11.599], [-6.099, -7.892, 11.608], [-5.597, -2.42, 11.609], [-6.642, -13.353, 11.628], [-4.125, -7.572, 12.209], [-3.623, -2.129, 12.202], [-4.648, -13.032, 12.247], [-6.287, -5.908, 12.427], [-5.683, -0.441, 12.444], [-6.787, -11.354, 12.431], [-1.904, -9.391, 12.49], [-1.34, -3.924, 12.447], [-2.384, -14.857, 12.455], [-1.662, -6.68, 13.225], [-1.217, -1.224, 13.234], [-2.161, -12.082, 13.194], [-6.44, -8.611, 13.302], [-5.992, -3.154, 13.31], [-7.084, -14.122, 13.279], [-4.396, -10.333, 13.706], [-3.888, -4.825, 13.456], [-4.894, -15.617, 13.778], [-4.42, -8.027, 14.125], [-3.906, -2.668, 14.098], [-4.912, -13.558, 14.198], [-8.179, -8.063, 14.252], [-7.672, -2.513, 14.274], [-8.667, -13.355, 14.243], [-6.312, -10.656, 14.08], [-5.824, -5.146, 14.036], [-6.831, -16.118, 14.134], [-2.494, -10.225, 14.064], [-2.019, -4.82, 13.911], [-2.984, -15.686, 13.998], [-8.051, -10.166, 14.748], [-7.605, -4.884, 14.714], [-8.65, -16.074, 14.759], [-2.73, -8.613, 14.981], [-2.317, -3.347, 15.048], [-2.948, -14.114, 15.037], [-5.243, -6.571, 15.059], [-4.768, -1.272, 15.019], [-6.079, -12.215, 15.046], [-12.111, -13.086, 17.011], [-6.961, -14.77, 16.931], [-9.281, -16.388, 16.889], [-6.775, -19.69, 16.92], [-11.599, -17.966, 16.857], [-9.068, -21.298, 16.902], [-14.049, -24.572, 16.972], [-11.41, -22.865, 16.904], [-8.871, -26.204, 16.897], [-9.72, -11.433, 16.876], [-7.157, -12.328, 16.798], [-9.554, -13.904, 16.829], [-11.91, -15.556, 16.955], [-9.18, -18.842, 17.056], [-6.649, -17.241, 16.925], [-11.703, -20.426, 16.864], [-9.002, -23.76, 17.025], [-13.917, -22.121, 16.846], [-11.486, -25.324, 16.896], [-13.743, -26.992, 16.899], [-6.034, -11.336, 19.013], [-8.406, -12.97, 18.958], [-10.793, -14.584, 19.053], [-8.044, -17.866, 19.068], [-13.185, -16.244, 19.063], [-10.55, -19.514, 19.079], [-7.797, -22.779, 19.052], [-12.923, -21.146, 18.994], [-10.301, -24.433, 19.072], [-12.687, -26.04, 19.044], [-13.38, -13.79, 19.068], [-8.275, -15.417, 19.048], [-10.604, -17.038, 18.991], [-8.024, -20.332, 19.039], [-13.029, -18.688, 18.969], [-10.348, -21.961, 19.025], [-7.792, -25.252, 19.038], [-12.784, -23.586, 19.0], [-10.144, -26.879, 19.031], [-10.949, -12.12, 19.043], [-12.158, -12.967, 21.169], [-7.066, -14.603, 21.169], [-9.469, -16.239, 21.169], [-6.78, -19.512, 21.169], [-11.872, -17.876, 21.169], [-9.183, -21.148, 21.169], [-13.989, -24.421, 21.169], [-11.586, -22.785, 21.169], [-8.897, -26.058, 21.169], [-9.755, -11.33, 21.169], [-7.208, -12.148, 21.169], [-9.612, -13.785, 21.169], [-12.015, -15.421, 21.169], [-9.326, -18.694, 21.169], [-6.923, -17.058, 21.169], [-11.729, -20.33, 21.169], [-9.04, -23.603, 21.169], [-14.132, -21.967, 21.169], [-11.443, -25.239, 21.169], [-13.846, -26.876, 21.169], [-6.007, -11.33, 23.266], [-8.41, -12.967, 23.266], [-10.813, -14.603, 23.266], [-8.124, -17.876, 23.266], [-13.216, -16.239, 23.266], [-10.527, -19.512, 23.266], [-7.838, -22.785, 23.266], [-12.93, -21.148, 23.266], [-10.241, -24.421, 23.266], [-12.644, -26.058, 23.266], [-13.359, -13.785, 23.266], [-8.267, -15.421, 23.266], [-10.67, -17.058, 23.266], [-7.981, -20.33, 23.266], [-13.073, -18.694, 23.266], [-10.384, -21.967, 23.266], [-7.695, -25.239, 23.266], [-12.787, -23.603, 23.266], [-10.098, -26.876, 23.266], [-10.956, -12.148, 23.266]]}, "structure_relaxed_by_DFT": {"cell_angstrom": [[-7.495, 0.0, 0.0], [-1.545, -16.364, 0.0], [0.0, 0.0, 28.766]], "elements": ["O", "O", "O", "O", "O", "O", "O", "O", "O", "Li", "Li", "Li", "Li", "Li", "Li", "Nb", "Nb", "Nb", "Nb", "Nb", "Nb", "O", "O", "O", "O", "O", "O", "O", "O", "O", "O", "O", "O", "O", "O", "O", "O", "O", "O", "Li", "Li", "Li", "Li", "Li", "Li", "Nb", "Nb", "Nb", "Nb", "Nb", "Nb", "O", "O", "O", "O", "O", "O", "O", "O", "O", "O", "O", "O", "O", "O", "O", "O", "O", "O", "Li", "Li", "Li", "Li", "Li", "Li", "Nb", "Nb", "Nb", "Nb", "Nb", "Nb", "O", "O", "O", "O", "O", "O", "O", "O", "O", "O", "O", "O", "O", "O", "O", "O", "O", "O", "Li", "Li", "Li", "Li", "Li", "Li", "Nb", "Nb", "Nb", "Nb", "Nb", "Nb", "O", "O", "O", "O", "O", "O", "O", "O", "O", "Pd", "Pd", "Pd", "Pd", "Pd", "Pd", "Pd", "Pd", "Pd", "Pd", "Cu", "Cu", "Cu", "Cu", "Cu", "Cu", "Cu", "Cu", "Cu", "Cu", "Pd", "Pd", "Pd", "Pd", "Pd", "Pd", "Pd", "Pd", "Pd", "Pd", "Cu", "Cu", "Cu", "Cu", "Cu", "Cu", "Cu", "Cu", "Cu", "Cu", "Pd", "Pd", "Pd", "Pd", "Pd", "Pd", "Pd", "Pd", "Pd", "Pd", "Cu", "Cu", "Cu", "Cu", "Cu", "Cu", "Cu", "Cu", "Cu", "Cu", "Pd", "Pd", "Pd", "Pd", "Pd", "Pd", "Pd", "Pd", "Pd", "Pd", "Cu", "Cu", "Cu", "Cu", "Cu", "Cu", "Cu", "Cu", "Cu", "Cu"], "positions_angstrom": [[-5.663, -9.493, 5.5], [-5.148, -4.038, 5.5], [-6.178, -14.948, 5.5], [-2.151, -5.815, 5.59], [-1.636, -0.36, 5.59], [-2.666, -11.269, 5.59], [-7.847, -7.826, 5.725], [-7.332, -2.372, 5.725], [-8.362, -13.281, 5.725], [-8.387, -10.443, 6.167], [-7.872, -4.988, 6.167], [-8.902, -15.897, 6.167], [-4.532, -10.804, 6.216], [-4.017, -5.349, 6.216], [-5.048, -16.258, 6.216], [-2.118, -7.36, 6.498], [-1.603, -1.906, 6.498], [-2.633, -12.815, 6.498], [-6.047, -8.039, 6.416], [-5.532, -2.584, 6.416], [-6.562, -13.493, 6.416], [-4.104, -7.449, 6.51], [-3.589, -1.994, 6.51], [-4.62, -12.904, 6.51], [-6.34, -5.956, 7.259], [-5.825, -0.501, 7.259], [-6.856, -11.411, 7.259], [-1.911, -9.328, 7.388], [-1.396, -3.874, 7.388], [-2.426, -14.783, 7.388], [-1.617, -6.659, 8.132], [-1.102, -1.205, 8.132], [-2.132, -12.114, 8.132], [-6.449, -8.677, 8.112], [-5.934, -3.222, 8.112], [-6.964, -14.132, 8.112], [-4.396, -10.332, 8.302], [-3.88, -4.878, 8.302], [-4.911, -15.787, 8.302], [-4.627, -8.245, 9.195], [-4.112, -2.791, 9.195], [-5.142, -13.7, 9.195], [-8.176, -8.136, 9.07], [-7.661, -2.682, 9.07], [-8.691, -13.591, 9.07], [-6.409, -10.655, 8.887], [-5.894, -5.2, 8.887], [-6.924, -16.11, 8.887], [-2.608, -10.237, 8.903], [-2.092, -4.782, 8.903], [-3.123, -15.692, 8.903], [-8.118, -10.308, 9.646], [-7.602, -4.854, 9.646], [-8.633, -15.763, 9.646], [-2.762, -8.636, 9.888], [-2.247, -3.182, 9.888], [-3.277, -14.091, 9.888], [-5.348, -6.616, 9.973], [-4.833, -1.161, 9.973], [-5.863, -12.07, 9.973], [-5.618, -9.351, 10.561], [-5.124, -3.88, 10.57], [-6.15, -14.797, 10.568], [-2.472, -5.919, 10.634], [-2.017, -0.438, 10.631], [-3.035, -11.358, 10.632], [-7.854, -7.617, 10.919], [-7.345, -2.098, 10.918], [-8.376, -13.042, 10.906], [-8.478, -10.778, 11.506], [-7.971, -5.383, 11.441], [-8.9, -16.25, 11.47], [-4.849, -10.917, 11.438], [-4.268, -5.434, 11.448], [-3.843, 0.007, 11.445], [-2.33, -7.571, 11.627], [-1.836, -2.05, 11.601], [-2.856, -12.962, 11.625], [-6.108, -7.876, 11.591], [-5.609, -2.403, 11.601], [-6.652, -13.334, 11.61], [-4.131, -7.543, 12.186], [-3.628, -2.116, 12.189], [-4.654, -13.02, 12.227], [-6.295, -5.904, 12.4], [-5.696, -0.434, 12.422], [-6.788, -11.346, 12.407], [-1.918, -9.369, 12.492], [-1.37, -3.906, 12.436], [-2.398, -14.84, 12.411], [-1.642, -6.646, 13.188], [-1.194, -1.197, 13.186], [-2.133, -12.059, 13.153], [-6.418, -8.596, 13.278], [-5.99, -3.145, 13.282], [-7.079, -14.108, 13.253], [-4.401, -10.354, 13.683], [-3.895, -4.822, 13.492], [-4.901, -15.628, 13.741], [-4.477, -8.026, 14.097], [-3.957, -2.686, 14.086], [-5.0, -13.564, 14.167], [-8.187, -8.028, 14.26], [-7.642, -2.458, 14.28], [-8.61, -13.273, 14.29], [-6.309, -10.649, 14.066], [-5.809, -5.152, 14.019], [-6.82, -16.116, 14.132], [-2.515, -10.202, 14.145], [-2.003, -4.772, 13.962], [-2.982, -15.631, 13.999], [-8.046, -10.086, 14.686], [-7.602, -4.818, 14.672], [-8.664, -16.056, 14.705], [-2.775, -8.549, 14.908], [-2.317, -3.257, 14.999], [-2.978, -14.047, 14.957], [-5.322, -6.587, 15.044], [-4.801, -1.278, 14.987], [-6.154, -12.212, 15.009], [-12.134, -13.028, 16.915], [-6.976, -14.741, 16.846], [-9.326, -16.308, 16.824], [-6.821, -19.663, 16.857], [-11.634, -17.902, 16.797], [-9.119, -21.234, 16.851], [-14.111, -24.537, 16.894], [-11.434, -22.793, 16.832], [-8.929, -26.167, 16.817], [-9.772, -11.359, 16.764], [-7.23, -12.305, 16.754], [-9.581, -13.816, 16.769], [-11.967, -15.497, 16.9], [-9.216, -18.768, 16.995], [-6.702, -17.218, 16.891], [-11.796, -20.362, 16.803], [-9.051, -23.704, 16.954], [-13.925, -22.085, 16.811], [-11.551, -25.237, 16.846], [-13.793, -26.939, 16.869], [-6.036, -11.367, 18.934], [-8.408, -12.995, 18.894], [-10.772, -14.614, 18.958], [-8.043, -17.889, 18.999], [-13.178, -16.27, 18.996], [-10.545, -19.547, 18.983], [-7.793, -22.807, 18.97], [-12.914, -21.167, 18.939], [-10.289, -24.464, 18.984], [-12.664, -26.065, 18.975], [-13.35, -13.821, 18.975], [-8.248, -15.444, 18.975], [-10.596, -17.071, 18.929], [-8.006, -20.36, 18.977], [-13.021, -18.715, 18.884], [-10.333, -21.994, 18.965], [-7.766, -25.286, 18.961], [-12.776, -23.613, 18.907], [-10.122, -26.911, 18.953], [-10.941, -12.152, 18.956], [-12.155, -12.977, 21.076], [-7.063, -14.613, 21.076], [-9.466, -16.249, 21.076], [-6.777, -19.522, 21.076], [-11.869, -17.886, 21.076], [-9.18, -21.158, 21.076], [-13.986, -24.431, 21.076], [-11.583, -22.795, 21.076], [-8.894, -26.068, 21.076], [-9.752, -11.34, 21.076], [-7.206, -12.158, 21.076], [-9.609, -13.795, 21.076], [-12.012, -15.431, 21.076], [-9.323, -18.704, 21.076], [-6.92, -17.068, 21.076], [-11.726, -20.34, 21.076], [-9.037, -23.613, 21.076], [-14.129, -21.977, 21.076], [-11.44, -25.249, 21.076], [-13.843, -26.886, 21.076], [-6.005, -11.34, 23.174], [-8.408, -12.977, 23.174], [-10.811, -14.613, 23.174], [-8.122, -17.886, 23.174], [-13.214, -16.249, 23.174], [-10.525, -19.522, 23.174], [-7.836, -22.795, 23.174], [-12.928, -21.158, 23.174], [-10.239, -24.431, 23.174], [-12.642, -26.068, 23.174], [-13.357, -13.795, 23.174], [-8.265, -15.431, 23.174], [-10.668, -17.068, 23.174], [-7.979, -20.34, 23.174], [-13.071, -18.704, 23.174], [-10.382, -21.977, 23.174], [-7.693, -25.249, 23.174], [-12.785, -23.613, 23.174], [-10.096, -26.886, 23.174], [-10.954, -12.158, 23.174]]}, "run_times": ["search of a film's placings with PET-MAD (200 atoms): 240 s on 16 vCPUs (AMD EPYC).", "r²SCAN+rVV10 relaxation of a slab, 5 runs (80 to 200 atoms): 82 to 1,191 s each on 16 vCPUs (AMD EPYC, Intel Xeon).", "r²SCAN+rVV10 levels of a slab (200 atoms): 328 s on 16 vCPUs (Intel Xeon)."]}